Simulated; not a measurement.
{"formula": "Y4Zr3O12", "space_group": "P-1", "property": "point defect", "of": {"defect": "interstitial Y"}, "method": {"name": "HSE06 supercell at one k-point, with the atoms held where r²SCAN left them after a search in PBEsol, and corrected for its size", "program": "VASP 6.6.1, with our DFT code for the band gap and the permittivities, and pydefect 0.10.1 for the correction", "known_error": "This sort of defect wasn't checked systematically, but donors' levels deeper than 0.1 eV were 0.3 eV from measured ones on average, and anion vacancies' 0.5 eV."}, "notes": ["Charges from +3 to −1 were calculated, in a supercell of 76 atoms whose images lie 9.7 Å apart. There, at one mean-value k-point, away from Γ, VASP relaxed 13 defect structures with PBEsol, and then, with r²SCAN, the best at each charge that the defect held. A relaxation stops, often at its first step in the second functional, once it is predicted to gain under 4 meV more in the first or 8 meV in the second, and that gain is counted. One that runs out of steps may have up to 50 meV left. The size correction (after Kumagai and Oba) uses a static permittivity of 17 to 22 by axis.", "Each charge's spin was chosen at a k-point that splits degenerate levels, and in PBEsol unless another came close there, so a higher one may be the true one. Only its likeliest places were calculated, so a lower one may have been missed. Only the nearest neighbours are listed, so longer bonds may be left out.", "The remaining notes are on the crystal's structure and ground state.", "The gap in r²SCAN is typically 20 to 30% too narrow, by our tests."], "caution": "Some of these results are doubtful; see the notes after them.", "values": {"host_band_gap_eV": 5.83, "stable_charges": null, "transition_levels": [{"charges": "+3/+2", "above_valence_band_eV": 4.35, "below_conduction_band_eV": 1.48}, {"charges": "+2/+1", "above_valence_band_eV": 4.51, "below_conduction_band_eV": 1.31}, {"charges": "+1/-1", "above_valence_band_eV": null, "below_conduction_band_eV": null}]}, "structure": {"cell": {"a": 6.318, "b": 6.37, "c": 6.552, "alpha": 99.88, "beta": 98.48, "gamma": 99.61}, "sites": [["Y", "2i", 0.3027, 0.1345, 0.6097], ["Y", "2i", 0.3871, 0.6996, 0.8659], ["Zr", "1a", 0, 0, 0], ["Zr", "2i", 0.1518, 0.6025, 0.3301], ["O", "2i", 0.0224, 0.6788, 0.8823], ["O", "2i", 0.0787, 0.9126, 0.3046], ["O", "2i", 0.1716, 0.4303, 0.5746], ["O", "2i", 0.3138, 0.0662, 0.9406], ["O", "2i", 0.4114, 0.8115, 0.5657], ["O", "2i", 0.4137, 0.5837, 0.1795]], "relaxed_in": "r²SCAN", "starting_structure": "a calculated one from the Materials Project"}, "ground_state": {"method": "r²SCAN", "program": "our DFT code", "energy_above_hull_meV_per_atom": 0, "magnetic_order": "none"}, "notes_on_the_results": {"notes": ["VASP then ran HSE06 on five of the defect's structures and on the perfect cell, with the atoms held. Those are the states that were stable in r²SCAN or might become so, and the hybrid hasn't tested any other charge. The valence-band top is the perfect cell's highest level, moved by r²SCAN's step from its k-point to the true top, and the gap of 5.8 eV is HSE06's by our DFT code.", "The study in r²SCAN has these doubts. At a charge of −1, but for the move of the conduction-band bottom to HSE06's, electrons are bound hardly more deeply than in the perfect crystal, if at all, and may lie on the host. So that charge isn't counted. Whether a charge more negative than +1 is stable isn't known, since that turns on an energy that this method can't give. The hybrid ran only on its structures, so a level beside a charge of −1 isn't settled here either.", "As the Fermi level rises through the gap, the defect's charge seems to go from +3 to +2, then +1, then −1. (+3/+2) lies 4.35 eV above the valence-band top and 1.48 eV below the conduction-band bottom. (+2/+1) lies 4.51 eV above the valence-band top and 1.31 eV below the conduction-band bottom. (+1/−1) isn't settled, and came out 5.12 eV above the valence-band top and 0.71 eV below the conduction-band bottom. It takes more than one electron at once (negative U), and there the charge 0 lies 0.22 eV higher.", "Counting from the valence-band top, the study from r²SCAN's energies, in the same gap, has (+3/+2) at 4.21 eV; (+2/+1) at 4.41 eV; (+1/−1) at 5.06 eV. Not all of that study's levels are settled.", "At a charge of +3, it has 6 O at 2.15 to 2.20 Å. At a charge of +2, with one unpaired electron and 81% of the atoms' spin on one Y and two Zr, it has 6 O at 2.15 to 2.22 Å. At a charge of +1, it has 6 O at 2.16 to 2.25 Å. At a charge of −1, it has 6 O at 2.18 to 2.38 Å, and one Zr atom has moved 0.8 Å away from it.", "The charge +2 is stable by only 0.08 eV, which is within this method's error, so it may not be stable at all. HSE06 often makes so wide a gap too narrow, by a few tenths of an eV or, in the widest, by over 2 eV, so levels may lie further from one edge or both than is given, and one just inside the true gap may be missed."]}, "run_times": {"this_property": ["Our DFT code, r²SCAN single point (19 atoms, 48 k-points): 14 s on 4 vCPUs (Intel Xeon).", "Our DFT code, HSE06 single point with band energies (19 atoms, 3×3×3 k-mesh, bands at 8 k-points): 1.9 min on 16 vCPUs (Intel Xeon).", "Our DFT code, r²SCAN single point with band energies (19 atoms, 100 k-points, bands at 4 k-points): 33 s on 4 vCPUs (Intel Xeon Platinum 8488C).", "Our DFT code, r²SCAN DFPT Γ-point phonons, permittivity and Born charges with their ground state (19 atoms, 48 k-points, further k-points of its own for the field's response): 32 s on 16 vCPUs (AMD EPYC).", "pydefect, finite-size charge corrections, 19 runs: 2 to 3 s each on 4 vCPUs (AMD EPYC), summing to 50 s.", "Its runs, timed or not, include those on the perfect crystal, and the semilocal search for the defect's structures."]}}